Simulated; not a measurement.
{"formula": "Zr6Ni7Al16", "space_group": "Fm-3m", "property": "phonon spectrum", "method": {"name": "harmonic phonons by finite displacements in r²SCAN", "program": "Our DFT code for the forces and phonopy 4.13 for the interpolation, with our own scripts for the force constants and sums", "known_error": "In our tests of r²SCAN, 11 of 136 crystals with a measured structure had an imaginary mode, and in 7 crystals whose lowest mode was at 20i to 73i cm⁻¹, VASP's lay within 9 cm⁻¹ of it."}, "notes": ["The force constants are from frozen waves at 3 distinct wavevectors, on a superlattice that is at least 16 Å across. The softest waves were calculated again with more k-points.", "The electrons are smeared by 0.15 eV, which weakens any anomaly that comes from the Fermi surface.", "The zone's boundary is listed only where a wave doubles the cell.", "In a metal an imaginary mode can depend on the functional: in our test on a compound without moments, one of about 70i cm⁻¹ in r²SCAN was a real 75 in PBEsol.", "The k-points can move a metal's low modes far: in our tests a denser mesh raised one by half in one metal, and made a large imaginary one real in another.", "The dispersion's lines are in the reciprocal axes of the conventional cell, and run from Γ up to the wave that doubles the primitive cell. A point with * is interpolated, which is least sure for the lowest branches, and can make a real mode imaginary.", "A negative frequency is an imaginary one."], "caution": "Some of these results are doubtful; see the notes after them.", "values": {"has_imaginary_modes": true, "most_imaginary_frequency_cm-1": -20, "most_imaginary_at": "X", "highest_frequency_cm-1": 404, "optical_frequencies_at_gamma_cm-1": [82, 82, 115, 115, 115, 130, 130, 130, 143, 143, 143, 148, 148, 148, 155, 155, 155, 167, 178, 178, 178, 179, 179, 179, 193, 193, 193, 194, 194, 194, 194, 194, 213, 213, 213, 215, 215, 215, 220, 220, 231, 248, 248, 248, 254, 254, 254, 266, 266, 266, 270, 270, 275, 287, 287, 287, 296, 296, 296, 302, 302, 302, 312, 312, 312, 314, 345, 345, 345, 358, 361, 361, 361, 373, 373, 379, 379, 390, 392, 392, 392, 398, 398, 398], "frequencies_at_zone_boundary_cm-1": {"X": [-20, 86, 110, 110, 118, 118, 121, 121, 129, 133, 139, 139, 144, 144, 148, 153, 154, 154, 158, 159, 159, 159, 161, 166, 172, 175, 175, 178, 178, 180, 181, 198, 198, 198, 202, 211, 211, 212, 218, 223, 226, 231, 232, 232, 244, 244, 245, 247, 252, 252, 262, 265, 277, 279, 282, 282, 289, 289, 294, 294, 294, 295, 301, 303, 303, 310, 312, 312, 313, 338, 350, 350, 350, 350, 356, 366, 375, 379, 380, 381, 387, 392, 397, 397, 400, 400, 401], "L": [55, 55, 89, 89, 107, 107, 124, 137, 137, 137, 144, 144, 145, 145, 149, 151, 152, 152, 154, 154, 157, 167, 167, 167, 173, 173, 177, 177, 179, 185, 186, 196, 196, 204, 204, 207, 215, 215, 220, 224, 224, 224, 224, 226, 240, 240, 245, 245, 255, 259, 265, 272, 278, 278, 280, 280, 285, 285, 287, 296, 296, 297, 301, 304, 305, 305, 308, 308, 316, 348, 348, 349, 349, 354, 355, 369, 372, 378, 378, 381, 381, 395, 395, 395, 399, 399, 404]}, "dispersion_cm-1": {"(ζ, 0, 0)": {"ζ = 0": [0, 0, 0, 82, 82, 115, 115, 115, 130, 130, 130, 143, 143, 143, 148, 148, 148, 155, 155, 155, 167, 178, 178, 178, 179, 179, 179, 193, 193, 193, 194, 194, 194, 194, 194, 213, 213, 213, 215, 215, 215, 220, 220, 231, 248, 248, 248, 254, 254, 254, 266, 266, 266, 270, 270, 275, 287, 287, 287, 296, 296, 296, 302, 302, 302, 312, 312, 312, 314, 345, 345, 345, 358, 361, 361, 361, 373, 373, 379, 379, 390, 392, 392, 392, 398, 398, 398], "ζ = 1/2*": [53, 62, 62, 74, 100, 120, 120, 125, 131, 131, 136, 141, 141, 146, 146, 147, 152, 158, 158, 162, 162, 167, 167, 168, 172, 172, 174, 189, 190, 190, 193, 193, 193, 195, 199, 212, 212, 215, 216, 221, 222, 227, 227, 228, 243, 248, 248, 249, 253, 253, 263, 272, 272, 274, 275, 282, 282, 286, 286, 295, 295, 299, 301, 304, 304, 305, 311, 311, 318, 341, 347, 347, 356, 356, 358, 363, 377, 377, 377, 381, 384, 392, 395, 395, 399, 399, 402], "ζ = 1": [-20, 86, 110, 110, 118, 118, 121, 121, 129, 133, 139, 139, 144, 144, 148, 153, 154, 154, 158, 159, 159, 159, 161, 166, 172, 175, 175, 178, 178, 180, 181, 198, 198, 198, 202, 211, 211, 212, 218, 223, 226, 231, 232, 232, 244, 244, 245, 247, 252, 252, 262, 265, 277, 279, 282, 282, 289, 289, 294, 294, 294, 295, 301, 303, 303, 310, 312, 312, 313, 338, 350, 350, 350, 350, 356, 366, 375, 379, 380, 381, 387, 392, 397, 397, 400, 400, 401]}, "(ζ, ζ, 0)": {"ζ = 0": [0, 0, 0, 82, 82, 115, 115, 115, 130, 130, 130, 143, 143, 143, 148, 148, 148, 155, 155, 155, 167, 178, 178, 178, 179, 179, 179, 193, 193, 193, 194, 194, 194, 194, 194, 213, 213, 213, 215, 215, 215, 220, 220, 231, 248, 248, 248, 254, 254, 254, 266, 266, 266, 270, 270, 275, 287, 287, 287, 296, 296, 296, 302, 302, 302, 312, 312, 312, 314, 345, 345, 345, 358, 361, 361, 361, 373, 373, 379, 379, 390, 392, 392, 392, 398, 398, 398], "ζ = 1/2*": [46, 57, 86, 91, 118, 120, 123, 126, 127, 131, 141, 142, 144, 144, 147, 150, 155, 155, 157, 157, 158, 162, 165, 172, 173, 174, 176, 176, 181, 184, 185, 197, 198, 201, 204, 210, 214, 215, 217, 222, 224, 225, 225, 231, 240, 241, 247, 249, 250, 259, 265, 272, 272, 276, 282, 282, 285, 285, 286, 295, 297, 298, 302, 303, 304, 306, 309, 310, 317, 343, 348, 350, 350, 353, 356, 368, 375, 377, 380, 380, 382, 394, 395, 397, 399, 399, 403], "ζ = 1": [-20, 86, 110, 110, 118, 118, 121, 121, 129, 133, 139, 139, 144, 144, 148, 153, 154, 154, 158, 159, 159, 159, 161, 166, 172, 175, 175, 178, 178, 180, 181, 198, 198, 198, 202, 211, 211, 212, 218, 223, 226, 231, 232, 232, 244, 244, 245, 247, 252, 252, 262, 265, 277, 279, 282, 282, 289, 289, 294, 294, 294, 295, 301, 303, 303, 310, 312, 312, 313, 338, 350, 350, 350, 350, 356, 366, 375, 379, 380, 381, 387, 392, 397, 397, 400, 400, 401]}, "(ζ, ζ, ζ)": {"ζ = 0": [0, 0, 0, 82, 82, 115, 115, 115, 130, 130, 130, 143, 143, 143, 148, 148, 148, 155, 155, 155, 167, 178, 178, 178, 179, 179, 179, 193, 193, 193, 194, 194, 194, 194, 194, 213, 213, 213, 215, 215, 215, 220, 220, 231, 248, 248, 248, 254, 254, 254, 266, 266, 266, 270, 270, 275, 287, 287, 287, 296, 296, 296, 302, 302, 302, 312, 312, 312, 314, 345, 345, 345, 358, 361, 361, 361, 373, 373, 379, 379, 390, 392, 392, 392, 398, 398, 398], "ζ = 1/4*": [45, 45, 76, 76, 85, 119, 119, 119, 130, 130, 137, 142, 142, 145, 147, 147, 153, 154, 158, 158, 164, 166, 166, 176, 178, 178, 178, 185, 185, 188, 189, 195, 195, 200, 200, 213, 213, 214, 220, 221, 221, 223, 223, 227, 245, 245, 248, 248, 254, 258, 263, 269, 269, 278, 278, 278, 280, 285, 285, 296, 297, 297, 303, 303, 303, 305, 310, 310, 319, 344, 344, 348, 356, 356, 359, 363, 376, 376, 380, 380, 381, 394, 394, 394, 398, 398, 403], "ζ = 1/2": [55, 55, 89, 89, 107, 107, 124, 137, 137, 137, 144, 144, 145, 145, 149, 151, 152, 152, 154, 154, 157, 167, 167, 167, 173, 173, 177, 177, 179, 185, 186, 196, 196, 204, 204, 207, 215, 215, 220, 224, 224, 224, 224, 226, 240, 240, 245, 245, 255, 259, 265, 272, 278, 278, 280, 280, 285, 285, 287, 296, 296, 297, 301, 304, 305, 305, 308, 308, 316, 348, 348, 349, 349, 354, 355, 369, 372, 378, 378, 381, 381, 395, 395, 395, 399, 399, 404]}}, "density_of_states": {"bin_width_cm-1": 25, "percent_of_modes": [0, 1, 1, 1, 4, 9, 13, 8, 9, 8, 6, 10, 8, 4, 5, 11, 1], "percent_imaginary": "<0.1"}, "mean_frequency_cm-1": null, "zero_point_energy_meV_per_atom": null, "vibrational_entropy_J_per_K_mol_atoms": null, "isochoric_heat_capacity_J_per_K_mol_atoms": null}, "structure": {"cell": {"a": 12.017}, "sites": [["Zr", "24e", 0.3081, 0, 0], ["Ni", "4a", 0, 0, 0], ["Ni", "24d", 0, 0.25, 0.25], ["Al", "32f", 0.1191, 0.1191, 0.1191], ["Al", "32f", 0.333, 0.333, 0.333]], "relaxed_in": "r²SCAN", "starting_structure": "a calculated one from the Materials Project"}, "ground_state": {"method": "r²SCAN", "program": "our DFT code", "energy_above_hull_meV_per_atom": 0, "magnetic_order": "none"}, "notes_on_the_results": {"notes": ["There are imaginary modes at 1 of the 3 wavevectors that were calculated. The lowest calculated mode is 20i cm⁻¹ at X. It has 80% of its kinetic energy on Zr and 10% on Ni, and moves the atoms mostly across the wavevector. Zr moves furthest. So the crystal, as calculated, would probably distort at 0 K, unless zero-point motion prevents it. Heat can make such a structure stable, which harmonic phonons can't show.", "The sums over the modes don't count as values, since they need every mode to be real. With every imaginary mode taken as a real one of the same size, the sums over the zone give a mean frequency of 241 cm⁻¹, a zero-point energy of 44.8 meV per atom, and at 298 K an entropy of 24.9 and a heat capacity of 22.1 J/(K·mol of atoms). The lowest gap in the spectrum runs from 319 to 338 cm⁻¹."]}, "run_times": {"this_property": ["Our DFT code, r²SCAN single point (29 atoms, 128 k-points): 31 s on 4 vCPUs (Intel Xeon).", "Our DFT code, r²SCAN single point, 36 runs: from 9 s (29 atoms, 6×6×6 k-mesh) to 21 min (58 atoms, 108 k-points) on 16 vCPUs (Intel Xeon), summing to 3.1 h.", "phonopy, phonon spectrum and thermal properties from given force constants (29 atoms): 3 s on 4 vCPUs (AMD EPYC).", "phonopy, phonon density of states from given force constants (29 atoms): 2 s on 4 vCPUs (AMD EPYC).", "phonopy, phonon dispersion from given force constants (29 atoms): 2 s on 4 vCPUs (AMD EPYC).", "Together these used 50 vCPU-hours."]}}